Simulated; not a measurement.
{"formula": "Gd2O2IBr", "space_group": "P4mm", "property": "Mössbauer parameters", "of": {"nucleus": "155Gd"}, "method": {"name": "r²SCAN+rVV10", "program": "dft", "known_error": "In our tests its isomer shifts missed 17 measured ones by 0.02 mm/s on average, of a range of 0.7."}, "notes": ["The parameters are for atoms at rest. Velocities are for the γ ray of 86.5 keV. The coupling is eQVzz, for the ground level's tabulated quadrupole moment Q of +1270 mb (Stone, IAEA, INDC(NDS)-0833, 2021). A site's number counts its element's sites in the structure's order.", "The isomer shift is against a source in SmPd₃, from the density at the nucleus by a straight line that is fitted to the measured shifts of 17 sites. Thirteen of those sites are in closely related silicides, and none is in an oxide. In our tests on three metals, Vzz was 0.4 to 1.6 times the measured one.", "Spin–orbit coupling is left out, which can move the gradients at and beside Gd and I. In our tests it moved some heavy elements' by next to nothing, and Bi's in Bi₂Se₃ by over half.", "The gradients are those of the magnetic state, whose order, uneven filling of the orbitals or slight distortion can give a site a gradient or an asymmetry that the structure's symmetry forbids.", "The remaining notes are on the crystal's structure and ground state.", "The gap in r²SCAN+rVV10 is typically 20 to 30% too narrow, by our tests.", "With spin–orbit coupling a gap in r²SCAN+rVV10 is usually too narrow, so it needn't be nearer the real one than the gap without.", "r²SCAN+rVV10 can choose the wrong magnetic order, or give one to a crystal that really has none."], "caution": "The crystal's structure or ground state is in some doubt; see the notes after the results.", "values": {"sites": {"Gd1": {"isomer_shift_mm_per_s": 0.54, "quadrupole_coupling_mm_per_s": 7.01, "Vzz_1e21_V_per_m2": 15.9, "asymmetry": 0, "Vzz_axis": "along c"}, "Gd2": {"isomer_shift_mm_per_s": 0.52, "quadrupole_coupling_mm_per_s": 6.34, "Vzz_1e21_V_per_m2": 14.4, "asymmetry": 0, "Vzz_axis": "along c"}}, "mean_isomer_shift_mm_per_s": 0.53}, "structure": {"cell": {"a": 3.922, "c": 8.688}, "sites": [["Gd", "1a", 0, 0, 0], ["Gd", "1b", 0.5, 0.5, 0.2627], ["O", "2c", 0.5, 0, 0.1321], ["I", "1a", 0, 0, 0.4798], ["Br", "1b", 0.5, 0.5, 0.817]], "relaxed_in": "r²SCAN+rVV10", "starting_structure": "a calculated one, made by putting other elements into a structure from the Materials Project or the Crystallography Open Database and relaxing it with the learned potential PET-OMat"}, "ground_state": {"method": "r²SCAN+rVV10", "program": "dft", "energy_above_hull_meV_per_atom": 5, "magnetic_order": "ferrimagnetic", "kind_of_order_is_decided_in_this_method": false}, "notes_on_the_results": {"notes": ["No hyperfine field is given, since in our tests at Eu and Gd its contact part was 3 to 8 times the whole measured field.", "The remaining notes are on the crystal's structure and ground state.", "The magnetic order is undecided, since the lowest states are too close to rank with confidence. Its opposed Gd moments are equal, as in an antiferromagnet, and it counts as ferrimagnetic only because no symmetry relates their sites."]}, "run_times": {"this_property": ["r²SCAN+rVV10 single point with electric field gradients (6 atoms, 392 k-points, spin-polarised): 86 s on 4 vCPUs (Intel Xeon)."]}}